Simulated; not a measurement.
{"formula": "HfTaMn4", "space_group": "P-6m2", "property": "magnetic ground state among collinear orders", "method": {"name": "r²SCAN", "program": "dft", "known_error": "On metals of V to Ni other than oxides and halides in our tests, it told rightly whether a magnet has a net moment or is an antiferromagnet in 82 of 96, made strong magnets' net moments 14% too large on average, and gave moments to 13 of 22 that have no magnetic order. Its competing phases and elements may have used any of our builds. Put on one zero, their energies agreed within 0.13 meV per atom in nine of ten, but about one magnetic run in fifty ended in another state."}, "notes": ["The moments are spins alone, and a site's is that within a sphere whose radius is about 0.4 of its atom's shortest bond.", "A label such as Mn1 counts that element's sites, in the structure's order.", "The values with spin–orbit coupling rest on a further run, with no atom moved and the spins started along c. All the others leave it out.", "Plain r²SCAN's moments in the antiferromagnetic metals that we tested were about right where the measured ones are large, but 1 to 2 μB too high where those are about 2 μB or less. Plain r²SCAN also gives moments, small or large, to many metals that have no magnetic order."], "caution": "Some of these results are doubtful; see the notes after them.", "structure": {"cell": {"a": 5.065, "c": 8.105}, "sites": [["Hf", "2g", 0, 0, 0.1862], ["Ta", "2h", "1/3", "2/3", 0.3251], ["Mn", "2i", "2/3", "1/3", 0.2508], ["Mn", "3j", 0.4948, 0.5052, 0], ["Mn", "3k", 0.8369, 0.1631, 0.5]], "relaxed_in": "r²SCAN", "starting_structure": "a calculated one, made by putting other elements into a structure from the Materials Project or the Crystallography Open Database and relaxing it with the learned potential PET-OMat"}, "values": {"magnetic_order": "antiferromagnetic", "kind_of_order_is_decided_in_this_method": true, "net_moment_μB_per_formula_unit": 0.0, "site_moments_μB": {"Hf": [0.17, -0.17], "Ta": [0.09, -0.09], "Mn1": [2.91, -2.91], "Mn2": [2.94, -2.94, 2.92, -2.92], "Mn3": [2.93, -2.93, 2.83, -2.83]}, "with_spin_orbit": {"sizes_of_spin_moments_μB": {"Hf": 0.16, "Mn": {"from": 2.83, "to": 2.94}}}, "without_it_on_the_same_k_points": {"sizes_of_spin_moments_μB": {"Hf": 0.17, "Mn": {"from": 2.83, "to": 2.94}}}, "list_of_orders": [{"order": "the ground state's order (spins opposed in all of the Mn1–Mn3 pairs at 2.47 Å, 2/3 of the Mn3–Mn3 pairs at 2.49 Å and all of the Mn1–Mn2 pairs at 2.49 Å)", "energy_meV_per_magnetic_atom": -31}, {"order": "spins opposed in all of the Mn1–Mn3 pairs at 2.47 Å, none of the Mn3–Mn3 pairs at 2.49 Å and all of the Mn1–Mn2 pairs at 2.49 Å", "energy_meV_per_magnetic_atom": 0}, {"order": "spins opposed in 2/3 of the Mn1–Mn3 pairs at 2.47 Å, 2/3 of the Mn3–Mn3 pairs at 2.49 Å and all of the Mn1–Mn2 pairs at 2.49 Å", "energy_meV_per_magnetic_atom": 26}]}, "ground_state": {"method": "r²SCAN", "program": "dft", "energy_above_hull_meV_per_atom": 2}, "notes_on_the_results": {"notes": ["By their coarse meshes of k-points, the list's energies can be several meV off.", "Spins are opposed in 2/3 of the Mn2–Mn2 pairs at 2.45 Å and in 2/3 of the Mn3–Mn3 pairs at 2.48 Å.", "This is the lowest state found from 40 collinear starts. The list's distances and energies, per Mn, are from rougher runs with fewer k-points, on the structure relaxed from parallel spins. With the two compared states relaxed and with the full k-points, this state lies 70 meV per Mn below the state that parallel spins led to. Some spins of a parallel start turned over by themselves, so there is no relaxed parallel state to compare with. The list leaves out further states, from +26 up.", "By our own fit to the orders' energies, the couplings compete. So a non-collinear order, which this search leaves out, may be lower.", "In its magnetic order, a distortion strains the crystal by up to 1.2% and shifts atoms by up to 0.06 Å, which is averaged out in the structure that is given."]}}